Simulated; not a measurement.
{"formula": "CsRbZnBr4", "space_group": "P2_1/m", "property": "effective masses", "method": {"name": "r²SCAN+rVV10 without spin–orbit coupling or phonons, as the bare bands' conductivity masses, averaged over each edge's carriers at 300 K", "program": "The DFT code and BoltzTraP2 26.3.1", "known_error": "In our tests against HSE06 with spin–orbit coupling, r²SCAN's mean masses were 8% off for the electrons of 12 semiconductors and 13% off for the holes of nine, which were mostly too light."}, "notes": ["A carrier's mass is the harmonic mean over directions.", "The distance to the next band is the least at one k-point, among the states within 0.1 eV of the edge.", "The remaining notes are on the crystal's structure and ground state.", "The gap of a halide in r²SCAN+rVV10 is typically 25 to 35% too narrow, by our tests."], "structure": {"cell": {"a": 6.861, "b": 7.497, "c": 10.276, "beta": 111.67}, "sites": [["Cs", "2e", 0.1644, 0.25, 0.4012], ["Rb", "2e", 0.3041, 0.25, 0.9699], ["Zn", "2e", 0.668, 0.25, 0.7789], ["Br", "2e", 0.8485, 0.25, 0.0323], ["Br", "2e", 0.9006, 0.25, 0.6545], ["Br", "4f", 0.4479, 0.5092, 0.722]], "relaxed_in": "r²SCAN+rVV10", "starting_structure": "a calculated one from the Alexandria database"}, "values": {"electron_mass_mₑ": 0.39, "electron_masses_by_direction_mₑ": {"along b": 0.36, "at 17° from c": 0.37, "at 17° from the normal to the bc plane": 0.43}, "electron_density_of_states_mass_mₑ": 0.38, "effective_density_of_conduction_states_at_300_K_per_cm3": 5.8e+18, "conduction_bottom_at": "Γ", "distance_to_the_next_conduction_band_eV": 0.93, "hole_mass_mₑ": 1.1, "hole_masses_by_direction_mₑ": {"along b": 0.42, "at 10° from a": 6.6, "at 10° from the normal to the ab plane": 11}, "hole_density_of_states_mass_mₑ": 2.6, "effective_density_of_valence_states_at_300_K_per_cm3": 1e+20, "valence_top_at": "Γ", "distance_to_the_next_valence_band_eV": 0.0}, "ground_state": {"method": "r²SCAN+rVV10", "program": "dft", "energy_above_hull_meV_per_atom": 0, "magnetic_order": "none"}, "run_times": {"this_property": ["r²SCAN+rVV10 single point with band energies, 6 runs (14 atoms, 24 k-points): from 10 s (bands at 39 k-points) to 32 s (bands at 320 k-points) on 16 vCPUs, summing to 2.1 min.", "BoltzTraP2, band interpolation and Boltzmann transport (14 atoms, 7 bands, 594 irreducible k-points): 20 s on 4 vCPUs (AMD EPYC).", "Together these used 35 vCPU-minutes."]}}